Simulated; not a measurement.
{"layers_of": "SiF", "formula": "SiF", "series": "Only the coverage changes.", "face": "Rh(100)", "about": "Part of a network of reactions for the thermal atomic layer deposition of Rh on itself. The slab was cut from the crystal at rev-vdW-DF2's lattice (a = 3.811 Å), and is 7.6 Å thick, with its lowest 60% of atoms held. In rev-vdW-DF2 its surface energy is 14% above that of the lowest face that was tried, (111). In rev-vdW-DF2's tests of this slab with Cl, CO and an adatom, a finer k-mesh than the energies' moved an energy of adsorption by up to 0.01 eV (0.6%), a wider cell (where the site was the same) by 0.007 eV (0.4%), and more held layers by 0.02 eV (1.1%), where the percentages are of those energies' mean size.", "method": "Plane-wave PAW DFT in our DFT code. rev-vdW-DF2 made the structures and vibrations, from starts that learned potentials proposed, and r²SCAN+rVV10, optB88-vdW and RPBE are single points on those structures. optB88-vdW is close kin to rev-vdW-DF2, so their agreement shows little. RPBE has no dispersion, so it binds large fragments too weakly, to the slab and to each other. A star marks what is adsorbed. Energies are electronic, with no zero-point energy unless they say so. PET-MAD ran with D3 dispersion. The slab is Rh80, with its lowest 48 atoms held, in a cell of 1.16 nm² by 25 Å, with a dipole correction. Its k-mesh is 2×2 shifted for structures and 3×3 for energies, which are extrapolated from a Gaussian smearing of 0.2 eV. Each energy had a search for lower electronic states. rev-vdW-DF2's also tested for a magnet, and the other methods have spin only where it found one. Each layer is the lowest that was found with every copy whole and touching the slab, and with no atom of the slab over about 1.8 Å from its site. It has to repeat with the cell, so an order that doesn't fit is missed. Copies may not come within bonding distance, of about 1.25 single bonds, except by metal, Si or B atoms, or as bare P. Nothing here tests a layer against breaking up, or against a compound of the film.", "known_errors": ["Against 9 binding energies of H, O and small molecules on Ru, Rh and Ir, derived from measurements, the mean absolute error was 0.33 eV (29% of the mean size) in rev-vdW-DF2, 0.49 (43%) in r²SCAN+rVV10, 0.33 (29%) in optB88-vdW and 0.29 (25%) in RPBE. In rev-vdW-DF2, all of them were too strong. RPBE's error is mostly that of NH₃ and two alkanes, which it binds too weakly or not at all. In rev-vdW-DF2, 7 differences between them of over 0.2 eV (0.61 on average) were 25% off, and 100% had the right sign. So rev-vdW-DF2 missed our pass mark (0.2 eV and 25%, with differences under 50% off and 85% right in sign). Trends between faces are barely tested. No measured case had a halogen, a precursor or a large ligand, or was on Mo or a compound.", "Against the 7 densest layers seen in vacuum on Ru and Rh, the mean absolute error was 0.10 of a layer (17% of the mean size) in rev-vdW-DF2, 0.14 (23%) in r²SCAN+rVV10, 0.10 (17%) in optB88-vdW and 0.08 (14%) in RPBE. Ours end where one more molecule binds by under 30 kT, partly at assumed temperatures, and Cl's and Br's were 56% and 31% too dense in rev-vdW-DF2, though slow sticking may limit the measured ones. Against 2 measured falls of binding with coverage on Ru, the mean absolute error was 0.18 eV (41% of the mean size) in rev-vdW-DF2, 0.15 (34%) in r²SCAN+rVV10, 0.18 (40%) in optB88-vdW and 0.07 (16%) in RPBE. So rev-vdW-DF2 met our pass mark (20% in the layers, and 0.2 eV and 50% in the falls). No measured case was of a large ligand, or on Mo or a compound.", "For 42 random fragments and faces, a search twice as long from another seed differed by 0.010 eV a copy on average over 216 counts (4% of their mean change with coverage), and 0.24 at worst, where no atom of the slab had moved by over 0.8 Å. Where one had, it was 0.037 eV a copy on average over 69 counts (11% of their mean change with coverage), and 0.23 at worst.", "In 54 random cases with no spin in the narrower cells, VASP's r²SCAN+rVV10 gave the changes in a copy's mean energy with coverage within 0.011 eV of this program's on average (2.4% of their mean size), and 0.05 eV at worst."], "search": "At each count the learned potential PET-MAD began 80 to 96 relaxations, of ordered and random arrangements and of changes to the lowest. Another learned potential also ranked the lowest, with short anneals. DFT relaxed up to 4 of each count, and a lower one may exist.", "reaction": "HF(g) + SiH4(g) → SiF* + 2.5 H2(g)", "how_to_read": "A further copy's energy is the mean for those added since the row before. Structures have z from the clean slab's highest atom. Only the last listed copy vibrates, with everything else still, and it needn't be a typical one.", "clean_face_in_rev-vdW-DF2": {"sides_Å": [[10.78, 0.0], [0.0, 10.78]], "repeats_of_its_smallest_cell": 16, "work_function_eV": 5.37, "highest_atoms_Å": "Rh 1.35 1.35 -1.82; Rh 1.35 4.04 -1.82; Rh 1.35 6.74 -1.82; Rh 1.35 9.43 -1.82; Rh 4.04 1.35 -1.82; Rh 4.04 4.04 -1.82; Rh 4.04 6.74 -1.82; Rh 4.04 9.43 -1.82; Rh 6.74 1.35 -1.82; Rh 6.74 4.04 -1.82; Rh 6.74 6.74 -1.82; Rh 6.74 9.43 -1.82; Rh 9.43 1.35 -1.82; Rh 9.43 4.04 -1.82; Rh 9.43 6.74 -1.82; Rh 9.43 9.43 -1.82; Rh 0.00 0.00 0.00; Rh 0.00 2.70 0.00; Rh 0.00 5.39 0.00; Rh 0.00 8.09 0.00; Rh 2.70 0.00 0.00; Rh 2.70 2.70 0.00; Rh 2.70 5.39 0.00; Rh 2.70 8.09 0.00; Rh 5.39 0.00 0.00; Rh 5.39 2.70 0.00; Rh 5.39 5.39 0.00; Rh 5.39 8.09 0.00; Rh 8.09 0.00 0.00; Rh 8.09 2.69 0.00; Rh 8.08 5.39 0.00; Rh 8.09 8.09 0.00"}, "layers": [{"copies": 1, "per_nm²": 0.9, "each_further_copy_eV": {"rev-vdW-DF2": -3.83, "r²SCAN+rVV10": -4.13, "optB88-vdW": -3.75, "RPBE": -3.28, "range": "0.85 eV, 23% of their mean size (0.38 eV without RPBE)", "signs": "agree"}, "in_rev-vdW-DF2": {"copies_by_their_bonds": {"Si to 4 Rh": 1}, "bonds_to_the_slab_Å": {"Si–Rh": "2.38"}, "mean_bader_charge_e": 0.61, "work_function_eV": 5.65, "largest_move_of_a_slab_atom_Å": 0.06, "the_last_copy's_wavenumbers_cm-1": "113 113 249 256 257 853", "structure_Å": "F 1.35 9.44 3.04; Si 1.35 9.43 1.43"}}, {"copies": 3, "per_nm²": 2.6, "each_further_copy_eV": {"rev-vdW-DF2": -3.89, "r²SCAN+rVV10": -4.2, "optB88-vdW": -3.81, "RPBE": -3.31, "range": "0.89 eV, 23% of their mean size (0.39 eV without RPBE)", "signs": "agree"}, "mean_of_all_copies_eV": {"rev-vdW-DF2": -3.87, "r²SCAN+rVV10": -4.17, "optB88-vdW": -3.79, "RPBE": -3.3}, "in_rev-vdW-DF2": {"copies_by_their_bonds": {"Si to 4 Rh": 3}, "bonds_to_the_slab_Å": {"Si–Rh": "2.35 to 2.41"}, "to_the_nearest_other_copy_Å": "3.83 to 3.84", "mean_bader_charge_e": 0.64, "work_function_eV": 6.07, "largest_move_of_a_slab_atom_Å": 0.11, "the_last_copy's_wavenumbers_cm-1": "110 118 246 252 271 864", "structure_Å": "F 6.69 9.39 3.06; Si 6.72 9.42 1.45; F 9.43 1.35 3.08; Si 9.43 1.35 1.48; F 1.40 4.09 3.05; Si 1.37 4.06 1.45"}}, {"copies": 6, "per_nm²": 5.2, "each_further_copy_eV": {"rev-vdW-DF2": -3.97, "r²SCAN+rVV10": -4.27, "optB88-vdW": -3.88, "RPBE": -3.34, "range": "0.93 eV, 24% of their mean size (0.39 eV without RPBE)", "signs": "agree"}, "mean_of_all_copies_eV": {"rev-vdW-DF2": -3.92, "r²SCAN+rVV10": -4.22, "optB88-vdW": -3.84, "RPBE": -3.32}, "in_rev-vdW-DF2": {"copies_by_their_bonds": {"Si to 4 Rh": 6}, "bonds_to_the_slab_Å": {"Si–Rh": "2.36 to 2.41"}, "to_the_nearest_other_copy_Å": "3.80 to 3.82", "mean_bader_charge_e": 0.68, "work_function_eV": 6.48, "largest_move_of_a_slab_atom_Å": 0.1, "the_last_copy's_wavenumbers_cm-1": "113 121 251 261 276 876", "structure_Å": "F 9.46 1.38 3.09; Si 9.44 1.35 1.49; F 4.01 1.37 3.09; Si 4.04 1.35 1.49; F 6.71 9.40 3.09; Si 6.73 9.43 1.49; F 1.38 9.41 3.09; Si 1.35 9.43 1.49; F 6.71 4.08 3.09; Si 6.73 4.05 1.49; F 9.46 6.70 3.09; Si 9.44 6.73 1.49"}}, {"copies": 9, "per_nm²": 7.7, "each_further_copy_eV": {"rev-vdW-DF2": -3.73, "r²SCAN+rVV10": -4.07, "optB88-vdW": -3.61, "RPBE": -3.07, "range": "1.00 eV, 28% of their mean size (0.46 eV without RPBE)", "signs": "agree"}, "mean_of_all_copies_eV": {"rev-vdW-DF2": -3.86, "r²SCAN+rVV10": -4.17, "optB88-vdW": -3.76, "RPBE": -3.24}, "in_rev-vdW-DF2": {"copies_by_their_bonds": {"Si to 4 Rh": 9}, "bonds_to_the_slab_Å": {"Si–Rh": "2.33 to 2.42"}, "to_the_nearest_other_copy_Å": "2.88 to 3.63", "contacts_of_bonding_length_between_copies": {"Si–Si": 4}, "mean_bader_charge_e": 0.74, "work_function_eV": 6.71, "largest_move_of_a_slab_atom_Å": 0.24, "the_last_copy's_wavenumbers_cm-1": "119 119 266 269 270 882", "structure_Å": "F 1.34 4.04 3.09; Si 1.33 4.04 1.49; F 9.43 1.35 3.09; Si 9.43 1.37 1.49; F 4.04 6.46 3.13; Si 4.04 6.55 1.54; F 4.04 9.43 3.13; Si 4.04 9.43 1.54; F 4.04 1.62 3.13; Si 4.04 1.54 1.53; F 7.01 9.43 3.13; Si 6.93 9.43 1.53; F 1.07 9.43 3.13; Si 1.16 9.43 1.53; F 6.74 4.04 3.09; Si 6.76 4.04 1.49; F 9.43 6.73 3.09; Si 9.43 6.72 1.49"}}, {"copies": 12, "per_nm²": 10.3, "each_further_copy_eV": {"rev-vdW-DF2": -2.89, "r²SCAN+rVV10": -3.29, "optB88-vdW": -2.73, "RPBE": -2.22, "range": "1.07 eV, 38% of their mean size (0.56 eV without RPBE)", "signs": "agree"}, "mean_of_all_copies_eV": {"rev-vdW-DF2": -3.61, "r²SCAN+rVV10": -3.95, "optB88-vdW": -3.5, "RPBE": -2.98}, "in_rev-vdW-DF2": {"copies_by_their_bonds": {"Si to 4 Rh": 12}, "bonds_to_the_slab_Å": {"Si–Rh": "2.27 to 2.50"}, "to_the_nearest_other_copy_Å": "2.88 to 2.89", "contacts_of_bonding_length_between_copies": {"Si–Si": 16}, "mean_bader_charge_e": 0.86, "work_function_eV": 6.67, "largest_move_of_a_slab_atom_Å": 0.31, "the_last_copy's_wavenumbers_cm-1": "142 148 251 306 323 884", "structure_Å": "F 6.49 6.98 3.15; Si 6.55 6.92 1.55; F 9.68 3.80 3.15; Si 9.62 3.86 1.55; F 4.04 1.35 3.20; Si 4.04 1.35 1.60; F 9.43 6.74 3.19; Si 9.43 6.74 1.60; F 9.19 9.68 3.15; Si 9.25 9.62 1.55; F 1.59 6.49 3.15; Si 1.53 6.55 1.55; F 4.29 9.19 3.15; Si 4.23 9.25 1.55; F 1.10 1.59 3.15; Si 1.16 1.53 1.55; F 1.35 9.43 3.19; Si 1.35 9.43 1.60; F 3.80 4.29 3.15; Si 3.86 4.23 1.55; F 6.74 4.04 3.19; Si 6.74 4.04 1.60; F 6.98 1.10 3.14; Si 6.92 1.16 1.55"}}, {"copies": 13, "per_nm²": 11.2, "each_further_copy_eV": {"rev-vdW-DF2": -1.7, "r²SCAN+rVV10": -2.19, "optB88-vdW": -1.48, "RPBE": -0.93, "range": "1.26 eV, 80% of their mean size (0.71 eV without RPBE)", "signs": "agree"}, "mean_of_all_copies_eV": {"rev-vdW-DF2": -3.47, "r²SCAN+rVV10": -3.82, "optB88-vdW": -3.35, "RPBE": -2.83}, "in_rev-vdW-DF2": {"copies_by_their_bonds": {"Si to 4 Rh": 13}, "bonds_to_the_slab_Å": {"Si–Rh": "2.27 to 2.50"}, "to_the_nearest_other_copy_Å": "2.69 to 2.85", "contacts_of_bonding_length_between_copies": {"Si–Si": 16}, "mean_bader_charge_e": 0.88, "work_function_eV": 6.63, "largest_move_of_a_slab_atom_Å": 0.31, "the_last_copy's_wavenumbers_cm-1": "164 204 265 310 381 882", "structure_Å": "F 9.14 6.97 3.14; Si 9.23 6.94 1.55; F 9.72 1.12 3.14; Si 9.64 1.15 1.55; F 1.12 9.72 3.14; Si 1.15 9.64 1.55; F 6.78 1.31 3.23; Si 6.79 1.29 1.64; F 6.73 4.28 3.17; Si 6.75 4.23 1.58; F 4.28 6.73 3.17; Si 4.23 6.75 1.58; F 3.80 1.36 3.17; Si 3.86 1.34 1.58; F 1.35 3.80 3.17; Si 1.34 3.86 1.58; F 1.31 6.78 3.24; Si 1.29 6.80 1.64; F 9.43 4.04 3.17; Si 9.43 4.04 1.57; F 4.04 4.05 3.14; Si 4.04 4.04 1.54; F 6.97 9.15 3.14; Si 6.94 9.23 1.55; F 4.04 9.44 3.17; Si 4.04 9.43 1.57"}}, {"copies": 14, "per_nm²": 12.0, "each_further_copy_eV": {"rev-vdW-DF2": -1.48, "r²SCAN+rVV10": -1.95, "optB88-vdW": -1.25, "RPBE": -0.7, "range": "1.25 eV, 93% of their mean size (0.70 eV without RPBE)", "signs": "agree"}, "mean_of_all_copies_eV": {"rev-vdW-DF2": -3.32, "r²SCAN+rVV10": -3.68, "optB88-vdW": -3.2, "RPBE": -2.67}, "in_rev-vdW-DF2": {"copies_by_their_bonds": {"Si to 4 Rh": 14}, "bonds_to_the_slab_Å": {"Si–Rh": "2.29 to 2.42"}, "to_the_nearest_other_copy_Å": "2.70 to 2.90", "contacts_of_bonding_length_between_copies": {"Si–Si": 24}, "mean_bader_charge_e": 0.9, "work_function_eV": 6.56, "largest_move_of_a_slab_atom_Å": 0.31, "the_last_copy's_wavenumbers_cm-1": "141 202 253 322 364 885", "structure_Å": "F 1.35 1.35 3.28; Si 1.35 1.35 1.69; F 6.74 6.74 3.28; Si 6.74 6.74 1.69; F 1.35 9.15 3.17; Si 1.35 9.22 1.57; F 9.43 4.04 3.15; Si 9.43 4.04 1.55; F -1.35 -1.35 3.15; Si -1.35 -1.35 1.55; F 6.74 3.76 3.17; Si 6.74 3.84 1.57; F 1.35 4.33 3.17; Si 1.35 4.25 1.57; F 4.04 9.43 3.15; Si 4.04 9.43 1.55; F 9.15 1.35 3.17; Si 9.23 1.35 1.57; F 3.76 6.74 3.17; Si 3.83 6.74 1.57; F 4.33 1.35 3.17; Si 4.25 1.35 1.57; F 9.72 6.74 3.17; Si 9.64 6.74 1.57; F 4.04 4.04 3.15; Si 4.04 4.04 1.55; F 6.74 -1.06 3.17; Si 6.74 -1.14 1.57"}}, {"copies": 16, "per_nm²": 13.8, "each_further_copy_eV": {"rev-vdW-DF2": -0.83, "r²SCAN+rVV10": -1.29, "optB88-vdW": -0.58, "RPBE": 0.02, "range": "1.31 eV, 193% of their mean size (0.71 eV without RPBE)", "signs": "too near zero to tell"}, "mean_of_all_copies_eV": {"rev-vdW-DF2": -3.01, "r²SCAN+rVV10": -3.39, "optB88-vdW": -2.87, "RPBE": -2.34}, "in_rev-vdW-DF2": {"copies_by_their_bonds": {"Si to 4 Rh": 16}, "bonds_to_the_slab_Å": {"Si–Rh": "2.33"}, "to_the_nearest_other_copy_Å": "2.69 to 2.70", "contacts_of_bonding_length_between_copies": {"Si–Si": 32}, "mean_bader_charge_e": 0.94, "work_function_eV": 6.38, "largest_move_of_a_slab_atom_Å": 0.25, "the_last_copy's_wavenumbers_cm-1": "204 205 264 367 368 885", "structure_Å": "F 6.74 6.74 3.19; Si 6.74 6.74 1.59; F 9.43 4.04 3.19; Si 9.43 4.04 1.59; F 4.04 1.35 3.19; Si 4.04 1.35 1.59; F 9.43 6.74 3.19; Si 9.43 6.74 1.59; F 9.43 9.43 3.19; Si 9.43 9.43 1.59; F 1.35 6.74 3.19; Si 1.35 6.74 1.59; F 4.04 9.43 3.19; Si 4.04 9.43 1.59; F 1.35 1.35 3.19; Si 1.35 1.35 1.59; F 1.35 9.43 3.19; Si 1.35 9.43 1.59; F 4.04 4.04 3.19; Si 4.04 4.04 1.59; F 6.74 4.04 3.19; Si 6.74 4.04 1.59; F 6.74 1.35 3.19; Si 6.74 1.35 1.59; F 1.35 4.04 3.19; Si 1.35 4.04 1.59; F 4.04 6.74 3.19; Si 4.04 6.74 1.59; F 6.74 9.43 3.19; Si 6.74 9.43 1.59; F 9.43 1.35 3.19; Si 9.43 1.35 1.59"}}], "denser_layers": "With 17 copies DFT's relaxations left no such layer: a copy broke up (2 starts). So the last row is where the search ended, and a real layer may saturate before or after it.", "unevenness": "In rev-vdW-DF2 these counts lie above patches of a thinner and a denser layer: 3 (0.15 eV a cell). Either the copies gather into islands, or the cell or the search missed a lower arrangement.", "whether_the_methods_agree_on_further_copies": {"margin_eV": 0.05, "on_each_member's_sign": {"agree": 7, "disagree": 0, "too_close_to_tell": 1}, "on_each_pair's_order": {"agree": 26, "disagree": 0, "too_close_to_tell": 2}}, "run_times": ["a search for a fragment's layers with the learned potential PET-MAD (118 atoms): 2,201 s on 16 vCPUs (Intel Xeon).", "anneals by molecular dynamics, and relaxations with a learned potential, and not DFT, 9 runs (82 to 114 atoms): 96 to 136 s each on one shared H100.", "relaxations with a learned potential, and not DFT, 9 runs (82 to 114 atoms): 1 to 2 s each on one shared H100.", "rev-vdW-DF2 relaxation of a slab in our DFT code, 31 runs (80 to 114 atoms): 67 to 1,151 s each on 16 vCPUs (AMD EPYC, Intel Xeon).", "rev-vdW-DF2 single point on a slab in our DFT code, with a search for lower electronic states, 10 runs (80 to 112 atoms): 36 to 773 s each on 16 vCPUs (AMD EPYC, Intel Xeon).", "r²SCAN+rVV10 single point on a slab in our DFT code, with a search for lower electronic states, 9 runs (80 to 112 atoms): 157 to 929 s each on 16 vCPUs (AMD EPYC, Intel Xeon).", "optB88-vdW single point on a slab in our DFT code, with a search for lower electronic states, 9 runs (80 to 112 atoms): 59 to 181 s each on 16 vCPUs (AMD EPYC, Intel Xeon).", "RPBE single point on a slab in our DFT code, with a search for lower electronic states, 9 runs (80 to 112 atoms): 61 to 153 s each on 16 vCPUs (AMD EPYC, Intel Xeon).", "rev-vdW-DF2 force constants of an adsorbate by finite differences in our DFT code, 8 runs (82 to 112 atoms): 225 to 1,364 s each on 16 vCPUs (AMD EPYC, Intel Xeon)."]}